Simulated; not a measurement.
{"fragment": "Al(CH3)2", "formula": "AlC2H6", "covered_by": "Al*, 19 in the cell, or 16.4 a nm²", "face": "Al₃Sc(111)", "about": "Part of a network of reactions for the thermal atomic layer deposition of Al3Sc on itself. The slab was cut from the crystal at rev-vdW-DF2's lattice (a = 4.094 Å), and is 7.3 Å thick, with its lowest 50% of atoms held and Al and Sc outermost. In rev-vdW-DF2 it had the lowest surface energy of 9 endings of 5 low-index faces that aren't polar, each in its smallest cell, at chemical potentials midway between those of the film's equilibria with its two neighbouring solids. In rev-vdW-DF2's tests of this slab with Cl, CO and an adatom, a finer k-mesh than the energies' moved an energy of adsorption by up to 0.03 eV (2.3%), a wider cell (where the site was the same) by 0.04 eV (2.8%), and more held layers by 0.11 eV (7.6%), where the percentages are of those energies' mean size.", "method": "Plane-wave PAW DFT in our DFT code. rev-vdW-DF2 made the structures and vibrations, from starts that learned potentials proposed, and r²SCAN+rVV10, optB88-vdW and RPBE are single points on those structures. optB88-vdW is close kin to rev-vdW-DF2, so their agreement shows little. RPBE has no dispersion, so it binds large fragments too weakly, to the slab and to each other. A star marks what is adsorbed. Energies are electronic, with no zero-point energy unless they say so. PET-MAD ran with D3 dispersion. The slab is Al48Sc16, with its lowest 32 atoms held, in a cell of 1.16 nm² by 27.5 Å, with a dipole correction. Its k-mesh is 2×2 shifted for structures and 3×3 shifted for energies, which are extrapolated from a Gaussian smearing of 0.2 eV. Each energy had a search for lower electronic states. rev-vdW-DF2's also tested for a magnet, and the other methods have spin only where it found one. In a bond or a structure the slab's atoms are marked (s) and the layer's (l), and z is from the slab's highest atom under the layer alone. Atoms count as bonded within 1.22 times the sum of their covalent radii plus 0.1 Å, and hollows of different stacking aren't told apart. Wavenumbers are with the slab held still, so by the reduced mass the stretch of a bond to one of its atoms is too low, by up to about half where that atom is much the lighter. The layer is held still too, so the stretch of a heavy atom's bond to one of its light atoms can be several times too low. The layer serves as the surface. Its atoms stay near their places in the lowest arrangement found in which all touch the slab, and none of the slab's moves by over about 1.8 Å. Each energy is taken against that layer alone. Whatever the equation names is added to the whole layer. Whether such a layer would form, or last at a process's temperature, isn't tested here.", "the_layer_alone_in_rev-vdW-DF2": {"copies_by_their_bonds": {"Al to 2 Al and 1 Sc": 5, "Al to 1 Al": 5, "Al to 1 Al and 1 Sc": 4, "Al to 1 Sc": 2, "Al to 3 Al": 2, "Al to 2 Al": 1}, "contacts_of_bonding_length_between_copies": {"Al–Al": 57}}, "known_errors": ["Against 9 binding energies of H, O and small molecules on Ru, Rh and Ir, derived from measurements, the mean absolute error was 0.33 eV (29% of the mean size) in rev-vdW-DF2, 0.49 (43%) in r²SCAN+rVV10, 0.33 (29%) in optB88-vdW and 0.29 (25%) in RPBE. In rev-vdW-DF2, all of them were too strong. RPBE's error is mostly that of NH₃ and two alkanes, which it binds too weakly or not at all. In rev-vdW-DF2, 7 differences between them of over 0.2 eV (0.61 on average) were 25% off, and 100% had the right sign. So rev-vdW-DF2 missed our pass mark (0.2 eV and 25%, with differences under 50% off and 85% right in sign). Trends between faces are barely tested. No measured case had a halogen, a precursor or a large ligand, or was on Mo or a compound.", "In all 26 whole reactions that were checked against tabulated enthalpies (of metal halides, carbonyls and RuO₄), all four methods put the way from the gaseous precursor to the film too far uphill, by a mean 1.6 to 1.9 eV a molecule (47% to 57% of the mean size). Their spread doesn't show this error, and how it's shared among the steps is unknown.", "That check is of clean faces. Among spectators only two values were checked, water's binding among O on Ru and CO's barrier to burning among O on Rh (with 0.44 of a layer, against the measured 0.5), and the mean absolute error was 0.18 eV (20% of the mean size) in rev-vdW-DF2, 0.33 (37%) in r²SCAN+rVV10, 0.18 (21%) in optB88-vdW and 0.27 (30%) in RPBE. These are too few for a pass.", "A lower arrangement may exist. A fragment that is no step's reactant has seldom had such a start.", "Of 161 random states and tops on covered faces, a search twice as long from another seed found one lower by over 0.1 eV for 29 (18%), by 1.12 eV at most, and only a higher one for 25. It found one for 1 of the 2 that had none.", "In 14 random cases with no spin in the narrower cells, VASP's r²SCAN+rVV10 gave the saddles' heights over their two ends within 0.008 eV of this program's on average (1.0% of their mean size), and 0.04 eV at worst."], "search": "The learned potential PET-MAD relaxed 112 starts, and then 64 changes to the lowest. Another learned potential relaxed the lowest again, with more starts. DFT relaxed 5 of the proposed structures.", "reaction": "Al(solid) + 2 CH4(g) → Al(CH3)2* + H2(g)", "its_energy_eV": {"covered": {"rev-vdW-DF2": 0.79, "r²SCAN+rVV10": 0.9, "optB88-vdW": 0.62, "RPBE": 1.31, "range": "0.69 eV, 76% of their mean size (0.28 eV without RPBE)", "signs": "agree"}, "clean": {"rev-vdW-DF2": 0.29, "r²SCAN+rVV10": 0.33, "optB88-vdW": 0.14, "RPBE": 0.91}}, "rise_from_the_clean_face_eV": {"rev-vdW-DF2": 0.5, "r²SCAN+rVV10": 0.58, "optB88-vdW": 0.47, "RPBE": 0.4, "range": "0.18 eV, 37% of their mean size (0.11 eV without RPBE)", "signs": "agree"}, "in_rev-vdW-DF2": {"bonded": "Al to 3 Al", "bonded_on_the_clean_face": "Al to 2 Al and 1 Sc; C to 1 Sc", "bonds_to_the_slab_Å": {"Al1–Al(l)": [2.66, 2.96, 3.13]}, "own_bonds_Å": {"Al1–C2": 1.98, "C2–H3": 1.1, "C2–H4": 1.1, "C2–H5": 1.1, "Al1–C6": 1.98, "C6–H7": 1.1, "C6–H8": 1.1, "C6–H9": 1.1}, "bader_charge_e": "not given, as its basins were doubtful", "work_function_eV": {"the_layer_alone": 4.21, "with_it": 4.25}, "wavenumbers_cm-1": "34 57 71 93 95 108 124 145 209 549 556 579 608 649 712 1158 1163 1386 1388 1392 1400 2907 2914 2972 2981 3001 3009", "structure_Å": "Al1 0.00 0.00 5.01; C2 0.95 1.53 5.84; H3 1.23 1.23 6.87; H4 1.87 1.84 5.33; H5 0.28 2.40 5.94; C6 -1.64 -0.61 5.93; H7 -2.42 0.17 5.89; H8 -1.41 -0.79 6.99; H9 -2.08 -1.53 5.51; Al(l) 1.33 -1.58 3.32; Al(l) -1.05 -0.60 2.31; Al(l) 1.06 0.91 2.20"}, "doubts": ["Some of these results are doubtful; see the notes after them."], "notes_on_the_results": {"doubts": ["Al(CH3)2* moves distant atoms of the slab or the layer by up to 1.21 Å, so its energy may include a change of the face itself.", "In rev-vdW-DF2 1 of 5 starts of Al(CH3)2* didn't stay as they were. The lowest of those moved an atom of the surface by 1.7 Å, 0.04 eV below the given state, which may be short-lived."]}, "run_times": ["a search for a fragment's layers with the learned potential PET-MAD (84 atoms): 1,716 s on 16 vCPUs (AMD EPYC).", "anneals by molecular dynamics, and relaxations with a learned potential, and not DFT (83 atoms): 96 s on one shared H100.", "relaxations with a learned potential, and not DFT, 2 runs (83 to 92 atoms): 1 to 24 s each on one shared H100.", "rev-vdW-DF2 relaxation of a slab in our DFT code, 10 runs (83 to 92 atoms): 60 to 649 s each on 16 vCPUs (AMD EPYC, Intel Xeon).", "rev-vdW-DF2 single point on a slab in our DFT code, with a search for lower electronic states, 6 runs (83 to 92 atoms): 43 to 574 s each on 16 vCPUs (AMD EPYC, Intel Xeon).", "a search for a fragment's poses with the learned potential PET-MAD (92 atoms): 1,881 s on 16 vCPUs (Intel Xeon).", "r²SCAN+rVV10 single point on a slab in our DFT code, with a search for lower electronic states, 3 runs (83 to 92 atoms): 117 to 370 s each on 16 vCPUs (Intel Xeon).", "optB88-vdW single point on a slab in our DFT code, with a search for lower electronic states, 3 runs (83 to 92 atoms): 40 to 68 s each on 16 vCPUs (AMD EPYC, Intel Xeon).", "RPBE single point on a slab in our DFT code, with a search for lower electronic states, 3 runs (83 to 92 atoms): 32 to 77 s each on 16 vCPUs (AMD EPYC, Intel Xeon).", "rev-vdW-DF2 force constants of an adsorbate by finite differences in our DFT code, 2 runs (92 atoms): 519 to 1,242 s each on 16 vCPUs (Intel Xeon)."]}